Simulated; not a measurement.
{"formula": "Y6P5Se", "space_group": "C2/m", "property": "surface energy and work function", "of": {"face": "(1 0 -1)", "termination": "Y6P5Se, with Y6P5Se at 2.85 Å beneath it as cut"}, "method": {"name": "r²SCAN on a slab", "program": "dft", "known_error": "In our r²SCAN tests, work functions were 0.2 eV too low on average and up to 0.7 (37 faces of 16 crystals), and five elements' mean surface energies within 21% of measurement; compounds' are untested."}, "notes": ["The surface stress is rough: in our test on one face of a metal, it went from 0.8 to 1.9 N/m with the mesh and the thickness.", "The cut breaks 10.3 Y–P (2.78 to 2.86 Å) and 2.1 Y–Se (2.92 Å) bonds per nm², for the two new faces together.", "The slab is bare and stoichiometric. A learned potential (PET-OMat) chose its cut and starting positions, from which r²SCAN relaxed it. A reconstruction may have been missed, and no other thickness was tried."], "values": {"surface_energy_J_per_m2": 0.79, "work_function_eV": 3.36, "tensile_surface_stress_averaged_over_directions_N_per_m": 1.5, "outer_atoms_move_out_from_slab_middle_A": {"Y": -0.12, "P": 0.05, "Se": 0.15}}, "structure": {"cell": {"a": 6.977, "b": 12.073, "c": 6.972, "beta": 109.53}, "sites": [["Y", "4i", 0.2425, 0, 0.7554], ["Y", "8j", 0.2436, 0.1713, 0.245], ["P", "2a", 0, 0, 0], ["P", "4g", 0, 0.3357, 0], ["P", "4h", 0, 0.1669, 0.5], ["Se", "2d", 0, 0.5, 0.5]], "relaxed_in": "r²SCAN", "starting_structure": "a calculated one from the Alexandria database", "slab": {"atoms": 48, "thickness_A": 11.4, "surface_cell": {"a": 8.05, "b": 12.07, "gamma": 90.0}}}, "ground_state": {"method": "r²SCAN", "program": "dft", "energy_above_hull_meV_per_atom": 0, "magnetic_order": "none"}, "run_times": {"this_property": ["The learned potential PET-OMat, first guess at the structure, which DFT may not use (12 atoms): 9 s on 4 vCPUs (AMD EPYC).", "The learned potential PET-OMat, screening and relaxations of candidate slabs, 3 runs (at most 112 atoms): from 31 s (1 face) to 3.1 min (17 faces) on 16 vCPUs (AMD EPYC), summing to 4.3 min.", "r²SCAN relaxation in a fixed cell, 3 runs (cell with vacuum, 5 steps): from 45 s (48 atoms, 20 k-points) to 72 s (48 atoms, 15 k-points) on 16 vCPUs, summing to 2.9 min.", "r²SCAN single point, 6 runs: from 23 s (12 atoms, 805 k-points) to 84 s (48 atoms, 35 k-points, cell with vacuum) on 16 vCPUs, summing to 5.9 min.", "Together these used 3.5 vCPU-hours.", "These runs were for 3 cuts of its faces together."]}}